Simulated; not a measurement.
{"formula": "Na2CuSbS3", "space_group": "P2_1/c", "property": "band gap", "method": {"name": "HSE06, without phonons or spin–orbit coupling, but for the values that name the coupling", "program": "dft", "known_error": "In our tests on 80 compounds of Cu or Ag, HSE06 missed the measured gap by 0.35 eV on average, and was usually too narrow."}, "notes": ["The change that spin–orbit coupling makes to the gap is from HSE06 made self-consistent with it.", "Coordinates of k are in the reciprocal axes of the conventional cell."], "structure": {"cell": {"a": 5.852, "b": 16.945, "c": 7.035, "beta": 117.46}, "sites": [["Na", "4e", 0.0718, 0.1145, 0.1179], ["Na", "4e", 0.3446, 0.0392, 0.6926], ["Cu", "4e", 0.3934, 0.2154, 0.9064], ["Sb", "4e", 0.2442, 0.6731, 0.0184], ["S", "4e", 0.1591, 0.5557, 0.8048], ["S", "4e", 0.2078, 0.1979, 0.5476], ["S", "4e", 0.4169, 0.6125, 0.3719]], "relaxed_in": "r²SCAN", "starting_structure": "a calculated one from the Materials Project"}, "values": {"band_gap_eV": 2.13, "gap_type": "direct", "valence_top_at": "zone-boundary point k = (0.5, 0, 0)", "conduction_bottom_at": "zone-boundary point k = (0.5, 0, 0)", "least_direct_gap_eV": 2.13, "band_gap_with_spin_orbit_eV": 2.12, "least_direct_gap_with_spin_orbit_eV": 2.12}, "measured": ["Measured: band gap 1.8 eV (monoclinic Na2CuSbS3 type, powder, diffuse reflectance spectroscopy)."], "ground_state": {"method": "r²SCAN", "program": "dft", "energy_above_hull_meV_per_atom": 0, "band_gap_eV": 1.53, "band_gap_with_spin_orbit_eV": 1.51, "magnetic_order": "none"}, "run_times": {"this_property": ["HSE06 single point with band energies (28 atoms, 16 k-points, bands at 5 k-points): 36 s on 32 vCPUs (AMD EPYC).", "HSE06 single point with band energies (28 atoms, 9 k-points, bands at 2 k-points): 28 s on 16 vCPUs (AMD EPYC).", "HSE06+SOC single point with band energies (28 atoms, 9 k-points, bands at 2 k-points): 2.4 min on 32 vCPUs (AMD EPYC).", "Together these used 1.7 vCPU-hours."]}}